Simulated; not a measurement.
{"formula": "Y2NiPdGa4", "space_group": "Amm2", "property": "optical response and colour of a metal", "method": {"name": "r²SCAN", "program": "dft", "known_error": "In our tests on 21 metals, its reflectance near 633 nm missed the measured one by 4 percentage points in the median, but by 19 to 28 in copper, TiN and AuAl₂, and in an earlier test by 38 in VN."}, "notes": ["The spectrum is that of independent particles, without local fields or spin–orbit coupling. The free electrons' damping isn't calculated, but taken as 0.1 eV. The transitions between bands are smeared by 0.1 eV, and their lifetimes, which would smooth peaks and dips, are left out.", "A reflectance is a flat surface's at normal incidence, and the colour is that of its mirror reflection in daylight. They and ε are means over polarisations. The film is free-standing and has that mean ε, and the sunlight is AM1.5G. The sphere is far smaller than the wavelength, and a value for a range is a mean over photon energy.", "The lowest plasmon is taken as the first energy at which ε₁ rises through zero with an ε₂ under 2, or under 5 if that zero is sharp. The strongest peak of energy loss can lie far higher. Over 8 eV ε₁ often grazes zero, so the plasmon can be many eV wide, and another zero could have counted. Its energy hasn't been tested against measurement."], "structure": {"cell": {"a": 6.609, "b": 4.26, "c": 10.072}, "sites": [["Y", "2a", 0, 0, 0], ["Y", "2b", 0.5, 0, 0.1603], ["Ni", "2a", 0, 0, 0.2853], ["Pd", "2b", 0.5, 0, 0.8738], ["Ga", "4c", 0.1892, 0, 0.7141], ["Ga", "4c", 0.2974, 0, 0.4426]], "relaxed_in": "r²SCAN", "starting_structure": "a calculated one from the Open Quantum Materials Database"}, "values": {"unscreened_plasma_energy_of_free_electrons_eV": 3.98, "least_unscreened_plasma_energy_over_polarisations_eV": 3.32, "polarisation_of_plasmon_and_onset": "along b", "lowest_plasmon_eV": 14.09, "interband_onset_eV": null, "reflectance_percent": {"450 nm": 48, "550 nm": 52, "633 nm": 56, "650 nm": 56}, "permittivity_at_633_nm": {"ε1": -1.9, "ε2": 20}, "interband_ε2": {"0.5 eV": 40, "0.75 eV": 27, "1 eV": 22, "1.25 eV": 30, "1.5 eV": 26, "2 eV": 19, "3 eV": 12, "5 eV": 10}, "plasmonic_quality_−ε1/ε2_at_633_nm": 0.09, "colour_CIELAB": {"L*": 77, "a*": 1, "b*": 5, "C*": 5}, "sunlight_absorbed_by_an_opaque_piece_percent": 44, "daylight_through_a_10_nm_film_percent": 25, "width_of_hyperbolic_range_eV": 0.0, "absorption_of_a_small_sphere_in_water_um2_per_um3": {"400 to 700 nm": 16, "700 to 1350 nm": 5.4}, "mean_interband_ε2_from_800_to_2500_nm": 27}, "ground_state": {"method": "r²SCAN", "program": "dft", "energy_above_hull_meV_per_atom": 21, "magnetic_order": "none"}, "notes_on_the_results": {"notes": ["The free electrons' plasma energy is 3.98 eV (3.3 along a, 4.7 along b and 3.8 along c). The plasmon is given for light polarised along b, where the crystal conducts best. That polarisation's ε₁ first rises through zero at 1.28 eV, but with an ε₂ of 13 that is too damped to count as a plasmon. The lowest zero that is sharp, or has little loss, is the plasmon at 14.09 eV.", "Up to 8 eV, the mean ε₂ of the transitions between bands has a local peak of 30 at 1.3 eV. For light polarised along b, the ε₂ of the transitions between bands is already over 1 at 0.3 eV, the lowest energy that is looked at, so no onset is given. A clear window, in which it stays under 1 just above the plasmon, is looked for only where the plasmon lies under 5 eV.", "At 633 nm, by axis, ε is −6.9 + 20i along a, 3.3 + 17i along b and −2.1 + 24i along c. Depending on the polarisation, it reflects 61% along a, 48% along b and 58% along c, a contrast of 13 points.", "The absorption of a small sphere of it in water has no strong, clear peak between 0.5 and 5 eV, but rises to 55 μm² per μm³ by 5 eV. The sphere's plasmon needs ε₁ near −3.5 and a small ε₂.", "From 2.38 eV to 4.70 eV, ε₁ is negative for one polarisation and positive for another, and that is the widest of several such stretches. But to count as hyperbolic it has to be larger in size than ε₂ in both, and no such range is 0.05 eV wide. Within that stretch it comes nearest at 4.26 eV, where ε is −1.2 + 13i along a, 5.1 + 14i along b and −3.0 + 8.4i along c."]}, "run_times": {"this_property": ["r²SCAN single point with independent-particle optics (8 atoms, 480 k-points, 240-point k-mesh for the optics, 119 bands, k·p interpolation between the k-points): 1.9 min on 4 vCPUs (AMD EPYC)."]}}